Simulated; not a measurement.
{"formula": "NiPtF6", "space_group": "P-31c", "property": "band gap and magnetic moments under pressure", "method": {"name": "r²SCAN+U (U = 2.4 eV on Ni), from cells of slightly less and more volume with the shape and atoms relaxed, at 0 K", "program": "dft", "known_error": "In our tests of r²SCAN on nine mostly stiff crystals without moments, the gap's dE/d ln V was on average 1.0 eV from the measured one and its dE/dP 7 meV per GPa, though a soft crystal's error per GPa can be many times that, and those tests say nothing of a magnet's slopes."}, "notes": ["The slopes leave out spin–orbit coupling, which can change them.", "The remaining notes are on the crystal's structure and ground state.", "In our tests on five chlorides and bromides, the gap in r²SCAN with a U was up to 1.5 eV too narrow. We have tested no fluoride, whose gap may be several eV too narrow.", "With spin–orbit coupling a gap in r²SCAN+U is usually too narrow, so it needn't be nearer the real one than the gap without.", "r²SCAN+U can choose the wrong magnetic order, or give one to a crystal that really has none."], "caution": "Some of these results are doubtful; see the notes after them.", "structure": {"cell": {"a": 4.856, "c": 9.187}, "sites": [["Ni", "2c", "1/3", "2/3", 0.25], ["Pt", "2b", 0, 0, 0], ["F", "12i", 0.0021, 0.3278, 0.1231]], "relaxed_in": "r²SCAN+U (U = 2.4 eV on Ni)", "starting_structure": "a calculated one from the Alexandria database"}, "values": {"gap_slope_with_pressure_meV_per_GPa": 2.5, "gap_slope_with_log_volume_eV": -0.16, "least_direct_gap_slope_with_log_volume_eV": -1.8, "log_moment_slope_with_log_volume": -0.04, "hydrostatic_bulk_modulus_GPa": 64.8}, "ground_state": {"method": "r²SCAN+U", "program": "dft", "energy_above_hull_meV_per_atom": 9, "band_gap_eV": 2.66, "band_gap_with_spin_orbit_eV": 2.44, "magnetic_order": "ferromagnetic"}, "notes_on_the_results": {"notes": ["With 2% less and more volume (steps of 0.02 in ln V), and the shape and atoms relaxed, in the same magnetic order, the pressure changes by +1.38 and −1.21 GPa, which is a bulk modulus of 64.8 GPa. Each 1% of volume changes a by 0.42% and c by 0.16%.", "The r²SCAN+U gap changes by +3 meV when squeezed and by −4 meV when stretched, so dE/d ln V is −0.16 eV and dE/dP is 2.5 meV per GPa.", "The least direct gap changes by +36 meV when squeezed and by −36 meV when stretched, so its dE/d ln V is −1.80 eV and its dE/dP is 27.8 meV per GPa.", "The integral of the spin density's size, which is 0.26 μB per atom, changes by +0.07% when squeezed and by −0.07% when stretched, so d ln m/d ln V is −0.04. The net moment doesn't change.", "A slope of under 1 eV in the volume is within the method's error, so even its sign is unsure.", "The remaining notes are on the crystal's structure and ground state.", "The crystal lies 9 meV per atom above another structure of this formula, a measured one (COD 1536617) in space group R-3."]}, "run_times": {"this_property": ["r²SCAN+U relaxation in a fixed cell, 5 runs (16 atoms, 256 k-points, spin-polarised): from 15 s (1 step) to 22 s (3 steps) on 16 vCPUs (AMD EPYC), summing to 86 s.", "r²SCAN+U single point with band energies, 3 runs (16 atoms, 256 k-points, bands at 25 k-points, spin-polarised): 12 to 15 s each on 16 vCPUs (AMD EPYC), summing to 40 s.", "Together these used 34 vCPU-minutes."]}}